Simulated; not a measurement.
{"formula": "MnWO4", "space_group": "P2/c", "property": "relaxed structure and ground state", "method": {"name": "PBEsol", "program": "dft", "in_general": "The crystal is relaxed with density functional theory in a plane-wave PAW code, using PBEsol, a GGA functional, with spin. DFT starts from a learned potential's guess (PET-MAD or PET-OMat) where that lies near the starting structure, and from the starting structure too where the guess goes far. A few collinear magnetic orders are tried wherever a moment survives, and the relaxation keeps the starting symmetry unless such an order lowers it. All this is at 0 K, for perfectly ordered crystals, without zero-point energy, spin–orbit coupling, a Hubbard U or long-range dispersion forces."}, "values": {"volume_Å3_per_atom": 11.09, "density_g_per_cm3": 7.56, "formation_energy_eV_per_atom": -1.979, "band_gap_eV": 1.07, "least_direct_gap_eV": 1.22, "magnetic_order": "antiferromagnetic", "net_spin_moment_μB_per_formula_unit": 0.0, "largest_atomic_spin_moment_μB": 3.83}, "structure": {"cell": {"a": 4.706, "b": 5.696, "c": 4.963, "beta": 91.07}, "sites": [["Mn", "2e", 0, 0.1745, 0.25], ["W", "2f", 0.5, 0.6773, 0.25], ["O", "4g", 0.2412, 0.1241, 0.5991], ["O", "4g", 0.283, 0.3929, 0.0636]], "relaxed_in": "PBEsol", "starting_structure": "a measured one from the Crystallography Open Database", "before_relaxation": {"space_group": "P2/c", "cell": {"a": 4.828, "b": 5.761, "c": 4.997, "beta": 91.14}, "sites": [["Mn", "2e", 0, 0.1849, 0.25], ["W", "2f", 0.5, 0.68, 0.25], ["O", "4g", 0.25, 0.125, 0.608], ["O", "4g", 0.289, 0.398, 0.059]]}}, "measured": ["Measured at an unlisted temperature: a = 4.828 Å, b = 5.761 Å, c = 4.997 Å and β = 91.14° (Zeitschrift für Kristallographie 207, 193, 1993; COD 9013908). The relaxed volume is 4.3% smaller. In the measured cell, the relaxed fractional coordinates put every atom within 0.07 Å of its measured place."], "notes_on_the_results": {"notes": ["Relaxed MnWO₄: space group P2/c, 12 atoms in the primitive cell, 11.09 Å³ per atom, 7.56 g/cm³", "Neighbours: Mn has 6 O (2 at 2.06, 2 at 2.07 and 2 at 2.18 Å) [MnO₆ octahedron, angles 78 to 105°]. W has 6 O (2 at 1.81, 2 at 1.92 and 2 at 2.12 Å) [WO₆ octahedron, uneven bonds, angles 75 to 103°]. O1 has 1 W at 1.81 Å and 2 Mn at 2.07 and 2.18 Å. O2 has 2 W at 1.92 and 2.12 Å and 1 Mn at 2.06 Å. The shortest Mn–Mn distance is 3.18 Å, W–W 3.20 Å and Mn–W 3.49 Å.", "Formation energy: −1.979 eV per atom, from α-Mn (space group I-43m, taken as ferrimagnetic, unlike the real metal), bcc W (space group Im-3m) and O₂ molecules.", "Magnetism: antiferromagnetic, with no net moment. Spins are parallel out to 4.46 Å, and opposed in all of the Mn–Mn pairs at 4.71 Å and in none at 4.96 Å. The spins form alternating (100) layers, 4.7 Å apart. The moments within atomic spheres, whose radii are about 0.4 of each atom's shortest bond and so grow with it, are Mn ±3.83 μB.", "This is the lowest state found from 14 collinear starts. On the structure relaxed from parallel spins, rougher runs with fewer k-points give the states these energies in meV per Mn, by the share of Mn–Mn pairs that are opposed: this order (none at 3.20 Å and all at 4.73 Å), −55; all at 3.20 Å and all at 4.73 Å, −51; half at 3.20 Å and all at 4.73 Å, −50; all at 3.20 Å and none at 4.73 Å, −50; parallel, 0. With each relaxed and with the full k-points, this state lies 59 meV per Mn below parallel spins. The list leaves out further states, from −50 up.", "Band gap (PBEsol): 1.07 eV, indirect. The least direct gap is 1.22 eV. That is in the zone of the magnetic cell, which is twice as large as the crystal's primitive cell and folds its bands."]}, "run_times": {"this_calculation": ["PBEsol single point, 15 runs (spin-polarised): from 10 s (12 atoms, 72 k-points) to 59 s (12 atoms, 90 k-points, light settings) on 4 vCPUs (Intel Xeon), summing to 6.8 min.", "PBEsol single point, 7 runs (spin-polarised): from 6 s (24 atoms, 48 k-points, light settings) to 61 s (24 atoms, 144 k-points) on 16 vCPUs (Intel Xeon), summing to 2.5 min.", "PBEsol relaxation, 2 runs (spin-polarised): 29 s (12 atoms, 150 k-points, 8 steps) and 76 s (24 atoms, 36 k-points, 7 steps) on 16 vCPUs (Intel Xeon).", "PBEsol single point with band energies, 3 runs (24 atoms, 144 k-points, spin-polarised): from 35 s (bands at 20 k-points) to 69 s (bands at 38 k-points) on 16 vCPUs (Intel Xeon), summing to 2.8 min.", "Together these used 2.3 vCPU-hours."]}}